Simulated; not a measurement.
{"series": "infrared bands: on amorphous SiO₂ with 4.1 OH per nm²: first a precursor of Si binds at O–H and loses Cl as HCl; and in this step the grafted group loses Cl as HCl to another O–H", "what_changes": "the rest of the precursor", "about": "These values are gathered from the members' own records, and the series may have further members that aren't given here. A pair of members is compared in the methods that have both. The methods disagree on it if two put it in opposite orders, each by more than any stated margin, and it's otherwise too close to tell if one is within that margin. Signs are counted likewise. A percentage is null where the mean size is within the margin. Agreement between methods doesn't show that they're right.", "quantities": [{"quantity": "the harmonic wavenumber of the mean O–H stretch of hydrogen-bonded OH on A, after the step, in cm⁻¹", "methods_and_checks": ["Plane-wave PAW DFT on slabs in VASP 6.6.1, with each method's force constants at its own minimum, for the atoms around the named group alone. In the quantity's name, M stands for an added group's central atom, A for one of the face's own atoms other than C, N, O or a chalcogen, and Hal for a halogen. A mean is over r²SCAN+rVV10's modes of that motion, by our code's assignment, whatever their phase or intensity, so neither it nor a highest mode need be where a member's band peaks. The other methods' modes are matched to those. Anharmonicity, which these values lack, lowers a stretch of H by about 4%, or more if it's hydrogen-bonded. Against 27 measured bands of groups on oxides and nitrides, mostly as powders or films, r²SCAN+rVV10's wavenumbers (with anharmonicity for stretches of H, and otherwise harmonic) are a median 1.5% off, or 27 cm⁻¹, with 11 too high. 25 are within 6%, and the worst is 9% off. Of 24 differences of 20 cm⁻¹ or more between like bands, 19 have the right sign, and their median error is 60%. 2 more measured bands couldn't be matched with a calculated one. 1 hadn't finished, and couldn't turn the verdict. That missed our marks, which were a median of 2.5%, nine in ten within 6%, four signs in five, and differences to 50%."], "members": [{"member": "Si(nPr)Cl₃", "note": "Here it's the mean O–H stretch of hydrogen-bonded OH on Si.", "r²SCAN+rVV10": 3656.0, "rev-vdW-DF2": 3497.0, "PBEsol": 3434.0}, {"member": "SiCl₄", "note": "Here it's the mean O–H stretch of hydrogen-bonded OH on Si.", "r²SCAN+rVV10": 3693.0, "rev-vdW-DF2": 3540.0, "PBEsol": 3480.0}], "agreement": {"margin": 10.0, "all methods": {"on_each_member's_sign": {"agree": 2, "disagree": 0}, "on_each_pair's_order": {"agree": 1, "disagree": 0}}, "rev-vdW-DF2 against r²SCAN+rVV10": {"on_each_member's_sign": {"agree": 2, "disagree": 0}, "on_each_pair's_order": {"agree": 1, "disagree": 0}, "mean_difference": -156.0, "mean_absolute_difference_as_percent_of_the_mean_size": 4.2, "mean_absolute_difference_in_changes_between_members_as_percent_of_their_mean_size": 16.2}, "PBEsol against r²SCAN+rVV10": {"on_each_member's_sign": {"agree": 2, "disagree": 0}, "on_each_pair's_order": {"agree": 1, "disagree": 0}, "mean_difference": -218.0, "mean_absolute_difference_as_percent_of_the_mean_size": 5.9, "mean_absolute_difference_in_changes_between_members_as_percent_of_their_mean_size": 24.3}}}, {"quantity": "the harmonic wavenumber of the highest heavy-atom stretch of OH on A, after the step, in cm⁻¹", "methods_and_checks": ["Plane-wave PAW DFT on slabs in VASP 6.6.1, with each method's force constants at its own minimum, for the atoms around the named group alone. In the quantity's name, M stands for an added group's central atom, A for one of the face's own atoms other than C, N, O or a chalcogen, and Hal for a halogen. A mean is over r²SCAN+rVV10's modes of that motion, by our code's assignment, whatever their phase or intensity, so neither it nor a highest mode need be where a member's band peaks. The other methods' modes are matched to those. Anharmonicity, which these values lack, lowers a stretch of H by about 4%, or more if it's hydrogen-bonded. Against 27 measured bands of groups on oxides and nitrides, mostly as powders or films, r²SCAN+rVV10's wavenumbers (with anharmonicity for stretches of H, and otherwise harmonic) are a median 1.5% off, or 27 cm⁻¹, with 11 too high. 25 are within 6%, and the worst is 9% off. Of 24 differences of 20 cm⁻¹ or more between like bands, 19 have the right sign, and their median error is 60%. 2 more measured bands couldn't be matched with a calculated one. 1 hadn't finished, and couldn't turn the verdict. That missed our marks, which were a median of 2.5%, nine in ten within 6%, four signs in five, and differences to 50%."], "members": [{"member": "Si(nPr)Cl₃", "note": "Here it's the highest heavy-atom stretch of OH on Si.", "r²SCAN+rVV10": 1033.0, "rev-vdW-DF2": 1010.0, "PBEsol": 1022.0}, {"member": "SiCl₄", "note": "Here it's the highest heavy-atom stretch of OH on Si.", "r²SCAN+rVV10": 1025.0, "rev-vdW-DF2": 999.0, "PBEsol": 1014.0}], "agreement": {"margin": 10.0, "all methods": {"on_each_member's_sign": {"agree": 2, "disagree": 0}, "on_each_pair's_order": {"agree": 0, "disagree": 0, "too_close_to_tell": 1}}, "rev-vdW-DF2 against r²SCAN+rVV10": {"on_each_member's_sign": {"agree": 2, "disagree": 0}, "on_each_pair's_order": {"agree": 0, "disagree": 0, "too_close_to_tell": 1}, "mean_difference": -24.5, "mean_absolute_difference_as_percent_of_the_mean_size": 2.4, "mean_absolute_difference_in_changes_between_members_as_percent_of_their_mean_size": null}, "PBEsol against r²SCAN+rVV10": {"on_each_member's_sign": {"agree": 2, "disagree": 0}, "on_each_pair's_order": {"agree": 0, "disagree": 0, "too_close_to_tell": 1}, "mean_difference": -11.0, "mean_absolute_difference_as_percent_of_the_mean_size": 1.1, "mean_absolute_difference_in_changes_between_members_as_percent_of_their_mean_size": null}}}]}